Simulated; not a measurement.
{"step": "Co(iPr-amd)2* → Co(CH3CH(CH2)NC(CH3)NCH(CH3)CH3)(iPr-amd)* + H*", "covered_by": "CH3*, 4 in the cell, or 2.6 a nm²", "abbreviations": {"iPr-amd": "N,N'-diisopropylacetamidinate, C8H17N2"}, "face": "CoSi(100)", "about": "Part of a network of reactions for the thermal atomic layer deposition of CoSi on itself. The slab was cut from the crystal at rev-vdW-DF2's lattice (a = 4.419 Å), and is 7.5 Å thick, with its lowest 50% of atoms held and Co and Si outermost. In rev-vdW-DF2 it had the lowest surface energy, by only 1 to 3%, of 29 endings of 6 low-index faces that aren't polar, each in its smallest cell, at chemical potentials midway between those of the film's equilibria with its two neighbouring solids. In rev-vdW-DF2's tests of this slab with Cl, CO and an adatom, a finer k-mesh than the energies' moved an energy of adsorption by up to 0.008 eV (0.5%), a wider cell (where the site was the same) by 0.005 eV (0.3%), and more held layers by 0.01 eV (0.7%), where the percentages are of those energies' mean size. The clean slab has no moment in rev-vdW-DF2, but r²SCAN+rVV10 has a magnetic state that is 20 meV an atom lower, which isn't used.", "method": "Plane-wave PAW DFT in our DFT code. rev-vdW-DF2 made the structures and vibrations, from starts that learned potentials proposed, and r²SCAN+rVV10, optB88-vdW and RPBE are single points on those structures. optB88-vdW is close kin to rev-vdW-DF2, so their agreement shows little. RPBE has no dispersion, so it binds large fragments too weakly, to the slab and to each other. A star marks what is adsorbed. Energies are electronic, with no zero-point energy unless they say so. PET-MAD ran with D3 dispersion. The slab is Co64Si64, with its lowest 64 atoms held, in a cell of 1.56 nm² by 27.5 Å, with a dipole correction. Its k-mesh is 2×2 shifted for structures and 2×2 shifted for energies, which are extrapolated from a Gaussian smearing of 0.2 eV. Each energy had a search for lower electronic states. rev-vdW-DF2's also tested for a magnet, and the other methods have spin only where it found one. In a bond or a structure the slab's atoms are marked (s) and the layer's (l), and z is from the slab's highest atom under the layer alone. Atoms count as bonded within 1.22 times the sum of their covalent radii plus 0.1 Å, and hollows of different stacking aren't told apart. Wavenumbers are with the slab held still, so by the reduced mass the stretch of a bond to one of its atoms is too low, by up to about half where that atom is much the lighter. The layer is held still too, so the stretch of a heavy atom's bond to one of its light atoms can be several times too low. The layer's copies are spectators, and whatever the equation names is added to them. Every structure has that same count, which stay whole on the slab but are arranged anew, and its energy is taken against the layer alone, as its own search arranged it, which needn't be the lowest way. What is added can squeeze the spectators into the rest of a small cell, which can cost more than on a wide face at this coverage. Only a metal atom that is added, bare or in a complex, may bond to spectators, and not if one of its ligands is their like. Any other bond to one counts as another species, and so as another step. Whether such a layer would form, or last at a process's temperature, isn't tested here. Each reactant and product is at its lowest found, in a cell of its own with the whole layer. But Co(iPr-amd)2* was sought by landing the free molecule, so a lower form may lie behind a barrier. A path may pass through such a form, and the values still count from the given one.", "the_layer_alone_in_rev-vdW-DF2": {"copies_by_their_bonds": {"C to 1 Co and 1 Si; H to 1 Co": 4}}, "search": "The learned potential PET-MAD began 18 scans and 40 guesses with the bonds half made, tried tops in 96 further arrangements of the spectators, and refined the lowest. A further search put DFT's top on the clean face among the spectators. DFT tried only the lowest few paths, and a lower one may exist. Moves between sites, of the spectators too, are taken to be faster than the step.", "known_errors": ["Against 15 barriers of small molecules on Ru, Rh, Ir and NiAl, derived from measurements (three are those of functionals that match molecular beams, one of them RPBE), the mean absolute error was 0.41 eV (46% of the mean size) in rev-vdW-DF2, 0.50 (55%) in r²SCAN+rVV10, 0.35 (39%) in optB88-vdW and 0.16 (18%) in RPBE. On average rev-vdW-DF2 put the 7 from the gas 0.56 eV (77%) too low, the 5 splittings on the surface 0.29 eV (31%) too low and the 3 recombinations 0.28 eV (22%) too high. In rev-vdW-DF2, 29 differences between them of over 0.2 eV (0.87 on average) were 58% off, and 86% had the right sign. So rev-vdW-DF2 missed our pass mark (0.2 eV and 25%, with differences under 50% off and 85% right in sign). RPBE met it. Trends between faces are barely tested. No measured case had a halogen, a precursor or a large ligand, or was on Mo or a silicide.", "In all 26 whole reactions that were checked against tabulated enthalpies (of metal halides, carbonyls and RuO₄), all four methods put the way from the gaseous precursor to the film too far uphill, by a mean 1.6 to 1.9 eV a molecule (47% to 57% of the mean size). Their spread doesn't show this error, and how it's shared among the steps is unknown.", "That check is of clean faces. Among spectators only two values were checked, water's binding among O on Ru and CO's barrier to burning among O on Rh (with 0.44 of a layer, against the measured 0.5), and the mean absolute error was 0.18 eV (20% of the mean size) in rev-vdW-DF2, 0.33 (37%) in r²SCAN+rVV10, 0.18 (21%) in optB88-vdW and 0.27 (30%) in RPBE. These are too few for a pass.", "A lower arrangement may exist. A fragment that is no step's reactant has seldom had such a start.", "Of 161 random states and tops on covered faces, a search twice as long from another seed found one lower by over 0.1 eV for 29 (18%), by 1.12 eV at most, and only a higher one for 25. It found one for 1 of the 2 that had none.", "In 14 random cases with no spin in the narrower cells, VASP's r²SCAN+rVV10 gave the saddles' heights over their two ends within 0.008 eV of this program's on average (1.0% of their mean size), and 0.04 eV at worst."], "outcome": "The top is a saddle that was converged on DFT's forces, with a negative curvature along its mode. DFT relaxations from its two sides gave the structures before and after it. Those could stop at 0.05 eV/Å, so either may be a shelf and no true minimum.", "top_above_the_reactants_eV": {"covered": {"rev-vdW-DF2": 1.01, "r²SCAN+rVV10": 0.95, "optB88-vdW": 1.25, "RPBE": 1.16, "range": "0.30 eV, 27% of their mean size (0.30 eV without RPBE)"}, "clean": {"rev-vdW-DF2": 0.52, "r²SCAN+rVV10": 0.49, "optB88-vdW": 0.62, "RPBE": 0.63}}, "top_above_the_free_molecule_eV": {"covered": {"rev-vdW-DF2": -2.27, "r²SCAN+rVV10": -1.81, "optB88-vdW": -2.3, "RPBE": 2.44, "range": "4.74 eV, 215% of their mean size (0.49 eV without RPBE)", "signs": "differ, but only by RPBE's"}, "clean": {"rev-vdW-DF2": -3.83, "r²SCAN+rVV10": -3.5, "optB88-vdW": -3.81, "RPBE": 0.37}}, "rise_of_the_top_from_the_clean_face_eV": {"rev-vdW-DF2": 1.55, "r²SCAN+rVV10": 1.69, "optB88-vdW": 1.51, "RPBE": 2.07, "range": "0.56 eV, 33% of their mean size (0.18 eV without RPBE)", "signs": "agree"}, "entrance": "PET-MAD pressed the molecule through the layer onto the slab and lifted it off in several ways, and DFT relaxed only the highest point of the lowest one or two, with the height of its centre held and springs that keep its bonds from stretching far, which can raise it. A point whose layer then moved by over 0.8 Å is passed over, so the easiest way in may be lower. It lay 2.1 Å from the slab, and at -0.81 eV against the free molecule in rev-vdW-DF2. So no clear barrier over the gas was seen, but the potential may hide one further in. The layer moved by up to 0.3 Å in that relaxation, so a point further in may lie higher.", "rates": {"about": "By transition-state theory, at kT/h over the highest in free energy of the top and the two sides, with no tunnelling, diffusion or count of equivalent paths. Where two fragments meet, a constant is per site, and is to be multiplied by both coverages. The adsorbate's atoms vibrate harmonically on a rigid slab, with imaginary modes and those under 50 cm⁻¹ raised to that, which understates the entropy of what is loosely bound. They leave out the layer's own vibrations and the entropy of its arrangements. The products apart have no energy here, so no rise to them is counted.", "°C": [200, 300, 400], "forward": {"rev-vdW-DF2_zero_point_change_to_the_top_eV": -0.15, "rev-vdW-DF2_prefactor_over_the_top_at_300_°C_per_s": "8.1e+12", "log10_rate_constant_per_s": {"rev-vdW-DF2": [3.7, 5.4, 6.6], "r²SCAN+rVV10": [4.3, 5.9, 7.0], "optB88-vdW": [1.2, 3.3, 4.8], "RPBE": [2.2, 4.1, 5.5], "range": [3.1, 2.6, 2.2], "range_without_RPBE": [3.1, 2.6, 2.2]}}, "from_the_gas": {"about": "Of an ideal gas that is trapped at every collision, and then either leaves or takes this step, on 15 sites a nm². It assumes a free way to where the path begins, which may be a ready hole in the layer, so the real chance may be orders of magnitude lower.", "collisions_per_site_and_s_at_10_Pa": [4400.0, 4000.0, 3700.0], "log10_chance_per_collision_if_the_way_in_is_free": {"rev-vdW-DF2": [0.0, 0.0, 0.0], "r²SCAN+rVV10": [0.0, 0.0, 0.0], "optB88-vdW": [0.0, 0.0, 0.0], "RPBE": [-35.9, -31.5, -28.3], "range": [35.9, 31.5, 28.3], "range_without_RPBE": [0.0, 0.0, 0.0]}}}, "in_rev-vdW-DF2": {"apart": {"Co(iPr-amd)2*": "Co to 3 Co and 2 Si; N to 1 Si; N to 1 Co (×2)"}, "along_the_path": {"before": {"eV_against_the_top_on_the_structures_mesh": -0.82, "parting_C41–H42_Å": 1.09, "bonded": "Co to 3 Co and 2 Si; N to 1 Si (×2); N to 1 Co; H to 1 Co"}, "top": {"eV_against_the_top_on_the_structures_mesh": 0.0, "parting_C41–H42_Å": 1.56, "bonded": "Co to 3 Co and 2 Si; N to 1 Si (×2); N to 1 Co; C to 1 Co; H to 1 Co"}, "after": {"eV_against_the_top_on_the_structures_mesh": -0.42, "parting_C41–H42_Å": 2.32, "bonded": "Co to 3 Co and 2 Si; N to 1 Si (×2); N to 1 Co; C to 1 Co; H to 2 Co"}}, "at_the_top": {"bonds_to_the_slab_Å": {"Co1–Si(s)": [2.18, 2.44], "Co1–Co(s)": [2.49, 2.6, 2.71], "N7–Si(s)": [1.89], "N18–Co(s)": [1.96], "N34–Si(s)": [1.91], "C41–Co(s)": [2.1], "H42–Co(s)": [1.51]}, "own_bonds_Å": {"C2–C6": 1.51, "C6–N7": 1.33, "N7–C8": 1.48, "C8–C10": 1.53, "C8–C14": 1.53, "Co1–N18": 2.01, "C6–N18": 1.39, "N18–C19": 1.52, "C19–C21": 1.52, "C19–C25": 1.53, "C29–C33": 1.51, "C33–N34": 1.36, "N34–C35": 1.47, "C35–C37": 1.54, "C35–C41": 1.53, "Co1–N45": 1.98, "C33–N45": 1.32, "N45–C46": 1.48, "C46–C48": 1.53, "C46–C52": 1.53}, "bader_charge_e": -1.41, "bader_charges_e": {"Co1": 0.24, "C2": 0.02, "C6": 0.9, "N7": -1.35, "C8": 0.33, "C10": 0.01, "C14": 0.02, "N18": -1.01, "C19": 0.31, "C21": 0.0, "C25": 0.01, "C29": 0.02, "C33": 0.98, "N34": -1.33, "C35": 0.35, "C37": 0.02, "C41": -0.16, "N45": -1.13, "C46": 0.35, "C48": 0.03, "C52": 0.0}, "work_function_eV": {"the_layer_alone": 4.27, "with_it": 3.05}, "moment_of_the_cell_μB": 0.99, "wavenumbers_cm-1": "900i 53 71 74 76 83 90 100 107 118 123 132 137 140 156 163 166 175 185 196 206 208 216 226 228 237 242 246 255 261 263 268 276 300 312 334 344 358 372 380 399 405 408 427 431 436 476 495 500 520 534 558 588 606 680 694 746 781 784 794 811 862 863 885 894 897 911 924 933 934 945 976 977 995 996 997 1003 1022 1061 1073 1105 1106 1108 1112 1117 1123 1134 1149 1161 1167 1189 1257 1270 1276 1291 1299 1304 1328 1335 1337 1340 1342 1342 1345 1349 1352 1360 1362 1366 1380 1391 1395 1414 1419 1422 1422 1426 1429 1431 1433 1436 1437 1442 1444 1447 1450 1452 1457 1466 1483 1498 1911 2765 2873 2895 2915 2923 2926 2936 2943 2946 2947 2948 2952 2971 2972 2978 2990 2995 3001 3004 3006 3007 3014 3018 3020 3020 3021 3027 3029 3030 3033 3036 3097 3098", "to_the_nearest_spectators_Å": ["H44–H(l) 1.89", "H43–H(l) 1.91", "H54–H(l) 2.04"], "structure_Å": "Co1 0.00 0.00 1.14; C2 -0.31 -1.92 3.91; H3 0.07 -0.89 4.01; H4 -1.04 -2.10 4.70; H5 0.53 -2.60 4.06; C6 -0.89 -2.09 2.52; N7 -0.85 -3.27 1.90; C8 -0.46 -4.53 2.58; H9 -0.75 -5.30 1.84; C10 1.05 -4.69 2.78; H11 1.46 -4.10 3.62; H12 1.60 -4.39 1.86; H13 1.27 -5.75 2.97; C14 -1.26 -4.83 3.85; H15 -1.19 -5.91 4.06; H16 -2.32 -4.58 3.71; H17 -0.88 -4.30 4.74; N18 -1.54 -1.02 1.93; C19 -2.46 -0.42 2.97; H20 -1.87 -0.32 3.89; C21 -3.02 0.97 2.66; H22 -2.42 1.50 1.91; H23 -4.03 0.89 2.26; H24 -3.07 1.57 3.58; C25 -3.61 -1.39 3.25; H26 -4.19 -1.56 2.33; H27 -3.25 -2.38 3.60; H28 -4.28 -0.98 4.02; C29 2.92 1.56 3.71; H30 3.85 1.02 3.84; H31 2.49 1.80 4.69; H32 3.16 2.51 3.20; C33 1.97 0.80 2.81; N34 2.39 -0.28 2.10; C35 3.42 -1.22 2.57; H36 3.11 -2.19 2.15; C37 3.48 -1.46 4.10; H38 2.48 -1.46 4.55; H39 3.94 -2.45 4.27; H40 4.10 -0.73 4.64; C41 4.76 -0.83 1.96; H42 5.66 -1.34 0.79; H43 5.58 -1.30 2.53; H44 4.91 0.25 2.04; N45 0.75 1.22 2.50; C46 0.07 2.36 3.16; H47 -0.88 2.45 2.60; C48 -0.30 2.06 4.62; H49 -0.81 1.09 4.72; H50 -0.99 2.84 4.98; H51 0.57 2.07 5.28; C52 0.73 3.73 3.04; H53 1.57 3.86 3.74; H54 1.07 3.89 2.00; H55 -0.01 4.50 3.26; Co(s) 0.61 -1.67 -0.91; Si(s) -0.50 0.54 -0.91; Si(s) 2.24 -0.15 0.19; Co(s) -1.95 -1.07 0.01; Co(s) 1.11 2.00 -0.11; Si(s) -0.93 -3.24 0.01; Co(s) 4.46 -1.13 -0.10; H(l) 5.75 1.93 2.31; H(l) 6.25 -3.08 2.32; H(l) 2.75 5.03 2.26"}}, "notes": ["Each method takes the free molecule at its own lowest spin, with 1 unpaired electron in rev-vdW-DF2, but 3 in r²SCAN+rVV10 and 3 in RPBE. On the surface they all began from rev-vdW-DF2's spin, so one that favours another may bind it too weakly, by up to several tenths of an eV.", "The top's structure and vibrations were found without spin. Its single point has spin, which lowers it by 0.03 eV in rev-vdW-DF2.", "In RPBE the reactant lies above the free molecule at this structure, so barriers and rates from that state mean little there."], "doubts": ["Some of these results are doubtful; see the notes after them."], "notes_on_the_results": {"doubts": ["Co(iPr-amd)2* has a moment, but r²SCAN+rVV10 would make the whole slab a magnet. So that method ran without spin, and its energy includes rev-vdW-DF2's change with spin, of -0.07 eV.", "Co(iPr-amd)2* is 0.15 eV higher in rev-vdW-DF2 in the lowest pose found with no bond past the usual limit.", "Co(iPr-amd)2* on the clean face has a moment, but r²SCAN+rVV10 would make the whole slab a magnet. So that method ran without spin, and its energy includes rev-vdW-DF2's change with spin, of -0.08 eV.", "The top has a moment, but r²SCAN+rVV10 would make the whole slab a magnet. So that method ran without spin, and its energy includes rev-vdW-DF2's change with spin, of -0.04 eV.", "The clean face's top has a moment, but r²SCAN+rVV10 would make the whole slab a magnet. So that method ran without spin, and its energy includes rev-vdW-DF2's change with spin, of -0.06 eV."]}, "run_times": ["a search for a fragment's layers with the learned potential PET-MAD (224 atoms): 8,632 s on 16 vCPUs (AMD EPYC).", "anneals by molecular dynamics, and relaxations with a learned potential, and not DFT (144 atoms): 130 s on one shared H100.", "relaxations with a learned potential, and not DFT (144 atoms): 1 s on one shared H100.", "rev-vdW-DF2 relaxation of a slab in our DFT code, 4 runs (144 atoms): 135 to 319 s each on 16 vCPUs (Intel Xeon).", "rev-vdW-DF2 single point on a slab in our DFT code, with a search for lower electronic states, 5 runs (144 to 199 atoms): 57 to 4,348 s each on 16 vCPUs (AMD EPYC, Intel Xeon).", "a search for a fragment's poses with the learned potential PET-MAD (183 atoms): 3,096 s on 16 vCPUs (AMD EPYC).", "a search for a step's saddles with the learned potential PET-MAD, 3 runs (183 to 199 atoms): 1,895 to 2,898 s each on 16 vCPUs (AMD EPYC, Intel Xeon).", "a search for a fragment's poses among spectators with the learned potential PET-MAD (199 atoms): 4,284 s on 16 vCPUs (Intel Xeon).", "rev-vdW-DF2 search for a saddle and its ends in our DFT code, with the learned potential PET-MAD choosing the steps (199 atoms): 5,573 s on 16 vCPUs (Intel Xeon).", "r²SCAN+rVV10 single point on a slab in our DFT code, with a search for lower electronic states, 2 runs (144 to 199 atoms): 265 to 1,011 s each on 16 vCPUs (AMD EPYC, Intel Xeon).", "optB88-vdW single point on a slab in our DFT code, with a search for lower electronic states, 2 runs (144 to 199 atoms): 128 to 2,874 s each on 16 vCPUs (Intel Xeon).", "RPBE single point on a slab in our DFT code, with a search for lower electronic states, 2 runs (144 to 199 atoms): 58 to 2,161 s each on 16 vCPUs (Intel Xeon).", "rev-vdW-DF2 force constants of an adsorbate by finite differences in our DFT code, 10 runs (199 atoms): 1,079 to 5,364 s each on 16 vCPUs (AMD EPYC, Intel Xeon)."]}